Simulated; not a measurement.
{"formula": "Mg3Ga", "space_group": "P6_3/mmc", "property": "plasma frequency and Fermi velocity", "method": {"name": "r²SCAN", "program": "The DFT code and BoltzTraP2 26.3.1", "known_error": "In our tests on 28 metals, its plasma frequencies missed the measured ones by 13% in the median and were mostly too high, most of all in the magnets Fe and FeSn, at 1.7 and 2.6 times the measured."}, "notes": ["BoltzTraP2 interpolated the bands from 1729 irreducible k-points. The sums over the Fermi surface are at 300 K, without spin–orbit coupling. The plasma frequency is Drude's, unscreened. All electrons are taken to have one mean free path λ, which isn't calculated. Correlations that make electrons heavier are left out."], "values": {"plasma_frequency_eV": 6.84, "rms_fermi_velocity_1e5_m_per_s": 9.07, "resistivity_times_mean_free_path_1e-16_ohm_m2": 10.4, "lowest_plasma_frequency_eV": 6.74, "highest_plasma_frequency_eV": 7.03, "resistivity_times_mean_free_path_along_best_axis_1e-16_ohm_m2": 9.86, "resistivity_times_mean_free_path_along_worst_axis_1e-16_ohm_m2": 10.6}, "structure": {"cell": {"a": 6.109, "c": 4.955}, "sites": [["Mg", "6h", 0.8303, 0.6606, 0.25], ["Ga", "2c", "1/3", "2/3", 0.25]], "relaxed_in": "r²SCAN", "starting_structure": "a calculated one from the Alexandria database"}, "ground_state": {"method": "r²SCAN", "program": "dft", "energy_above_hull_meV_per_atom": 36, "magnetic_order": "none"}, "notes_on_the_results": {"notes": ["The plasma frequency is 6.74 eV in the ab plane and 7.03 along c, with a root mean square of 6.84. On their own k-mesh, these sums have 0.44 states per eV and atom at the Fermi level.", "The resistivity times λ is 10.6 × 10⁻¹⁶ Ω m² in the ab plane and 9.86 along c, with a harmonic mean of 10.4."]}, "run_times": {"this_property": ["r²SCAN single point with band energies, 2 runs (8 atoms, 392 k-points): 24 s (bands at 60 k-points) and 26 s (bands at 112 k-points) on 4 vCPUs (Intel Xeon).", "r²SCAN single point with band energies, 7 runs (8 atoms, 392 k-points): from 10 s (bands at 270 k-points) to 28 s (bands at 320 k-points) on 16 vCPUs (Intel Xeon), summing to 2.0 min.", "BoltzTraP2, band interpolation and Boltzmann transport, 5 runs (8 atoms, 8 bands): from 9 s (112 irreducible k-points) to 46 s (1,729 irreducible k-points) on 4 vCPUs (AMD EPYC), summing to 98 s.", "Together these used 42 vCPU-minutes."]}}